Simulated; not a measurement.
{"formula": "ScCo4Ga3", "space_group": "P4/mmm", "property": "orbital make-up of the electronic states", "method": {"name": "r²SCAN, with Löwdin's projections of the states", "program": "our DFT code", "known_error": "In our tests on 61 crystals, our DFT code and VASP agreed within 0.05 eV on a centre and 1 point on a share nine times in ten, but another choice of orbitals often changes a share by 10 to 60% of itself, and typically moves a centre by 0.1 eV, or by 0.3 for an early metal's d and 0.7 for a metal's p."}, "notes": ["Our DFT code projects the states on free atoms' orbitals, made orthogonal by Löwdin's method, and our own script averages over energy, so counts and shares are approximate.", "A shell's centre is the mean energy of the middle 80% of its filled states, over all its element's atoms, and its marks are the means around their 10% and 90% points. Its count includes its share of the bonds, so a formally empty shell has one too.", "Energies are from the Fermi level, and states are counted down to −12 eV, or −17 for Sc 3d, Ga 4s and Ga 4p. A shell may have gaps between its marks, so its centre is a mean and needn't be a level. Weight in a distant band can pull a mark far out, and the centre too.", "Densities of states are of both spins, and are converged to about 5%, except beside narrow peaks and in dips. Those at the Fermi level are averaged over about 0.1 eV, so beside a steep edge they take in its tail.", "The rest of the states lies in shells that aren't named, such as most elements' outer s, or in no orbital, as between the atoms. Most metals' empty p shells aren't projected on, so their neighbours' counts and shares take in part of that weight.", "The d shell of Sc is wide enough to take in part of the neighbours' states, so its weight in the filled states and at the Fermi level can be too high.", "The remaining notes are on the crystal's structure and ground state.", "r²SCAN puts the magnetic metals Cr, Fe and Co too low in energy beside many of their compounds, so one that has been made can seem unstable, most of all where that element is among its competing phases.", "r²SCAN can give a metal moments that are too large, or that the real one lacks, and can choose the wrong order."], "values": {"filled_shells": {"Sc 3d": {"electrons_per_atom": 2.0, "centre_eV": -2.31, "lower_mark_eV": -5.7, "upper_mark_eV": -0.8}, "Co 3d": {"electrons_per_atom": 8.0, "centre_eV": -1.74, "lower_mark_eV": -3.5, "upper_mark_eV": -0.7}, "Ga 4s": {"electrons_per_atom": 1.1, "centre_eV": -7.36, "lower_mark_eV": -10.1, "upper_mark_eV": -3.7}, "Ga 4p": {"electrons_per_atom": 2.5, "centre_eV": -3.86, "lower_mark_eV": -8.0, "upper_mark_eV": -1.3}}, "states_at_the_fermi_level_per_eV_per_atom": 0.32, "mean_states_per_eV_per_atom_in_ranges_from_the_fermi_level": {"−1.5 to 0 eV": 1.44, "−0.3 to 0 eV": 0.42, "0 to 0.3 eV": 0.27, "0 to 1.5 eV": 0.46}, "shares_at_the_fermi_level_percent": {"Co 3d": 67, "Ga 4p": 15, "Sc 3d": 7, "Ga 4s": 2, "the rest": 9}, "states_at_the_fermi_level_per_eV_per_atom_of_its_element": {"Sc 3d": 0.18, "Co 3d": 0.43, "Ga 4s": 0.018, "Ga 4p": 0.13}}, "structure": {"cell": {"a": 4.157, "c": 5.773}, "sites": [["Sc", "1a", 0, 0, 0], ["Co", "4i", 0, 0.5, 0.2669], ["Ga", "1b", 0, 0, 0.5], ["Ga", "1c", 0.5, 0.5, 0], ["Ga", "1d", 0.5, 0.5, 0.5]], "relaxed_in": "r²SCAN", "starting_structure": "a calculated one from the Alexandria database"}, "ground_state": {"method": "r²SCAN", "program": "our DFT code", "energy_above_hull_meV_per_atom": 35, "magnetic_order": "antiferromagnetic"}, "notes_on_the_results": {"notes": ["Within 1.5 eV of the Fermi level the density of states, per eV and atom and averaged over about 0.1 eV, is highest (2.51) at −1.30 eV. It stays above half of that from −1.93 to −0.63 eV, which reaches beyond those 1.5 eV. Within 1.5 eV of the Fermi level it is lowest (0.26) at +0.25 eV."]}, "run_times": {"this_property": ["Our DFT code, r²SCAN single point with density of states (8 atoms, 486 k-points, 3,072-point k-mesh for the density of states, spin-polarised): 59 s on 16 vCPUs (AMD EPYC)."]}}